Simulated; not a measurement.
{"formula": "ScAlSi", "space_group": "Pnma", "property": "optical response and colour of a metal", "method": {"name": "r²SCAN", "program": "dft", "known_error": "In our tests on 21 metals, its reflectance near 633 nm missed the measured one by 4 percentage points in the median, but by 19 to 28 in copper, TiN and AuAl₂, and in an earlier test by 38 in VN."}, "notes": ["The spectrum is that of independent particles, without local fields or spin–orbit coupling. The free electrons' damping isn't calculated, but taken as 0.1 eV. The transitions between bands are smeared by 0.1 eV, and their lifetimes, which would smooth peaks and dips, are left out.", "A reflectance is a flat surface's at normal incidence, and the colour is that of its mirror reflection in daylight. They and ε are means over polarisations. The film is free-standing and has that mean ε, and the sunlight is AM1.5G. The sphere is far smaller than the wavelength, and a value for a range is a mean over photon energy. The dip is the lowest clear local minimum from 390 to 750 nm, and its place is only rough.", "The lowest plasmon is taken as the first energy at which ε₁ rises through zero with an ε₂ under 2, or under 5 if that zero is sharp. The strongest peak of energy loss can lie far higher. Over 8 eV ε₁ often grazes zero, so the plasmon can be many eV wide, and another zero could have counted. Its energy hasn't been tested against measurement."], "caution": "The crystal's structure or ground state is in some doubt; see the notes after the results.", "values": {"unscreened_plasma_energy_of_free_electrons_eV": 2.97, "least_unscreened_plasma_energy_over_polarisations_eV": 2.45, "polarisation_of_plasmon_and_onset": "along c", "lowest_plasmon_eV": 16.28, "interband_onset_eV": null, "reflectance_percent": {"450 nm": 51, "550 nm": 51, "633 nm": 53, "650 nm": 53}, "permittivity_at_633_nm": {"ε1": 0.89, "ε2": 22}, "dip_in_reflectance": {"wavelength_nm": 480, "reflectance_percent": 51}, "interband_ε2": {"0.5 eV": 72, "0.75 eV": 50, "1 eV": 43, "1.25 eV": 32, "1.5 eV": 28, "2 eV": 21, "3 eV": 18, "5 eV": 12}, "colour_CIELAB": {"L*": 77, "a*": 1, "b*": 0, "C*": 1}, "sunlight_absorbed_by_an_opaque_piece_percent": 43, "daylight_through_a_10_nm_film_percent": 23, "width_of_hyperbolic_range_eV": 0.0, "absorption_of_a_small_sphere_in_water_um2_per_um3": {"400 to 700 nm": 12, "700 to 1350 nm": 4.8}, "mean_interband_ε2_from_800_to_2500_nm": 43}, "structure": {"cell": {"a": 6.529, "b": 3.902, "c": 8.014}, "sites": [["Sc", "4c", 0.0228, 0.25, 0.1728], ["Al", "4c", 0.159, 0.25, 0.571], ["Si", "4c", 0.2716, 0.25, 0.8764]], "relaxed_in": "r²SCAN", "starting_structure": "a calculated one from the Alexandria database"}, "ground_state": {"method": "r²SCAN", "program": "dft", "energy_above_hull_meV_per_atom": 32, "magnetic_order": "none"}, "notes_on_the_results": {"notes": ["The free electrons' plasma energy is 2.97 eV (2.5 along a, 2.9 along b and 3.4 along c). The plasmon is given for light polarised along c, where the crystal conducts best. That polarisation's ε₁ first rises through zero at 1.67 eV, but with an ε₂ of 29 that is too damped to count as a plasmon. The lowest zero that is sharp, or has little loss, is the plasmon at 16.28 eV.", "For light polarised along c, the ε₂ of the transitions between bands is already over 1 at 0.3 eV, the lowest energy that is looked at, so no onset is given. A clear window, in which it stays under 1 just above the plasmon, is looked for only where the plasmon lies under 5 eV.", "At 633 nm, by axis, ε is 7.1 + 16i along a, −0.13 + 17i along b and −4.3 + 33i along c. Depending on the polarisation, it reflects 45% along a, 51% along b and 64% along c, a contrast of 18 points by the unrounded values.", "The absorption of a small sphere of it in water has no strong, clear peak between 0.5 and 5 eV, but rises to 46 μm² per μm³ by 5 eV. The sphere's plasmon needs ε₁ near −3.5 and a small ε₂.", "From 0.34 eV to 3.46 eV, ε₁ is negative for one polarisation and positive for another, and that is the widest of several such stretches. But to count as hyperbolic it has to be larger in size than ε₂ in both, and no such range is 0.05 eV wide. Within that stretch it comes nearest at 3.11 eV, where ε is 4.7 + 20i along a, 7.2 + 20i along b and −6.1 + 17i along c.", "The remaining notes are on the crystal's structure and ground state.", "Another structure of this formula, one built by analogy with a form of ScAlGe, in space group Cmcm, lies 21 meV per atom below the crystal."]}, "run_times": {"this_property": ["r²SCAN single point with independent-particle optics (12 atoms, 280 k-points, 140-point k-mesh for the optics, 118 bands, k·p interpolation between the k-points): 45 s on 4 vCPUs (AMD EPYC)."]}}